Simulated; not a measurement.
{"title": "Dissociative adsorption, on bare Mo(110): H₂O dissociates at a bond to H", "sort": "dissociative adsorption", "process": "Steps of this sort occur in chemical vapour and atomic layer deposition. These molecules and this surface are one of many combinations that were calculated for comparison, and need not be a working process.", "equation": "H₂O → OH* + H*", "notation": "A star marks what is bound to the surface.", "surface": "bare Mo(110)", "molecules": ["H₂O, water"], "series": [{"series": "on several surfaces: H₂O dissociates at a bond to H", "what_changes": "the surface", "here": "bare Mo(110)"}, {"series": "on bare Mo(110): HY dissociates at a bond to H", "what_changes": "the molecule HY", "here": "H₂O"}], "method": {"slab": "The slab was cut from the bulk crystal, with 4 atomic layers. The lowest 2 are held at the bulk's places. The cell has r²SCAN+rVV10's own lattice constants. For this record DFT relaxed all but the 32 held atoms of the slab's 64 (Mo₆₄), in a periodic cell of 10.89 by 10.89 Å at 109° (1.12 nm²) that is 22.5 Å high.", "dft": "Plane-wave PAW DFT in our DFT code, with a cutoff of 540 eV (around which the plane waves fade out), a 3×3 mesh of k-points centred on Γ, Gaussian smearing of 0.2 eV and a dipole correction. Each gas is one molecule in a box, at the same cutoff. Structures were converged on r²SCAN+rVV10's own forces, to 0.03 eV/Å unless a doubt says otherwise, by our optimiser, in which a learned potential only chooses the next point. Each energy is then a single point with a search for lower electronic states, magnetic ones included. The values in rev-vdW-DF2 and RPBE are such single points on r²SCAN+rVV10's structures, and not those methods' own minima or saddles. RPBE has no dispersion term, so can put a state that dispersion binds, as it does a large adsorbed molecule, far too high.", "search": "Paths were searched with the potential PET-MAD (PET-MAD-S 1.6, learned from r²SCAN without spin), with D3(BJ) added. From 2 choices of reacting atoms it relaxed 224 poses with the bonds half made, tried to climb from 32 of them to saddles, and drove the bonds from 20 other starts, and found 51 paths, repeats included. The choices were of these sorts: over one Mo atom; with the molecule's H brought to a Mo atom bonded to ten Mo, and its O to a Mo atom bonded to ten Mo. A second learned potential made 156 further searches for saddles and relaxed 200 poses of the adsorbed gas. 7 of the lowest paths were then tried in DFT. The record gives one that runs downhill from the gas if there is one, and otherwise the lowest, preferring those without side reactions. Each saddle has a negative curvature in DFT, and was followed down on both sides. A lower path, or another reaction altogether, may exist. Any barrier between the gas and the path's start wasn't searched for in DFT.", "zero_point_terms": "They are harmonic, from the vibrations of 5 atoms at and around the reacting bonds, with all the others held. Each is for r²SCAN+rVV10's own states, and needn't suit a method whose value is between others.", "warnings": "The optimiser's points go through the program's interface for dynamics, which can warn of a trajectory's energy whenever the search jumps to an unrelated structure. A real change of electronic state at a given structure shows against its single point, and is then listed as a doubt."}, "known_errors": ["This sort of step missed our check against measurements. Against 10 barriers from the gas to the dissociation of H₂, CH₄ and NH₃ on elemental metals, derived from experiments, r²SCAN+rVV10 was off by 0.34 eV on average (55% of their mean size), and too low in 9. Of 24 differences over 0.3 eV between those cases, r²SCAN+rVV10 had the right sign in 24, and was off by 0.26 eV (35%) on average. Most of the references are for a rigid face, where ours relaxes. That of H₂ on Ru is on the way in from the gas, where ours is a later saddle. No precursor was checked.", "In 97 random steps of this kind, searched with one potential, a second search with twice the tries found a path more than 0.1 eV lower, or one with no barrier, in 16, where barriers averaged 0.9 eV. Three slower ones hadn't ended, and neither search can find a mechanism that wasn't among its routes.", "On our structures, mostly of non-metals, VASP's single points repeated 133 of r²SCAN+rVV10's barriers to 0.008 eV on average (1% of their mean size), and 159 reaction energies to 0.012 eV (1%). A finer k-mesh moved such values by under 0.01 eV on average (under 1%), and by 0.17 eV at most.", "Energies are electronic ones, extrapolated to no smearing, with no zero-point, thermal or entropy terms and no spin–orbit coupling. They hold for this slab and coverage, and the slab's size wasn't varied for this case."], "reacting_bonds": {"site_and_mechanism": "with the molecule's H brought to a Mo atom bonded to ten Mo, and its O to a Mo atom bonded to ten Mo", "bonds_to_break": ["H66–O65"], "pairs_that_the_search_drew_together": ["H66–Mo52", "O65–Mo64"]}, "outcome": "One saddle was found on the path.", "values": [{"quantity": "barrier", "definition": "The energy of the saddle less that of the adsorbed complex. The path itself starts 0.06 eV above the latter, and no barrier between those two was calculated.", "eV": {"r²SCAN+rVV10": 0.37, "rev-vdW-DF2": 0.37, "RPBE": 0.54}, "agreement": "The slab's 2 methods with dispersion span 0.00 eV, or 0% of r²SCAN+rVV10's value.", "zero_point_term_to_add_eV": {"r²SCAN+rVV10": -0.19}}, {"quantity": "saddle's energy from the gas", "definition": "The energy of the saddle less that of the reactants apart. It's negative where the saddle lies below the gas's level.", "eV": {"r²SCAN+rVV10": -0.43, "rev-vdW-DF2": -0.31, "RPBE": 0.25}, "agreement": "The slab's 2 methods with dispersion agree on the sign, and span 0.12 eV, or 28% of r²SCAN+rVV10's value. RPBE, without dispersion, has the opposite sign to r²SCAN+rVV10.", "zero_point_term_to_add_eV": {"r²SCAN+rVV10": -0.11}}, {"quantity": "reverse barrier", "definition": "The energy of the saddle less that of the path's end.", "eV": {"r²SCAN+rVV10": 1.93, "rev-vdW-DF2": 1.78, "RPBE": 1.68}, "agreement": "The slab's 2 methods with dispersion span 0.15 eV, or 8% of r²SCAN+rVV10's value.", "zero_point_term_to_add_eV": {"r²SCAN+rVV10": -0.07}}, {"quantity": "adsorption energy", "definition": "The energy of the adsorbed complex less that of the reactants apart. It's negative where the gas binds, before it reacts. Only places near the reacting sites were searched.", "eV": {"r²SCAN+rVV10": -0.8, "rev-vdW-DF2": -0.68, "RPBE": -0.29}, "agreement": "The slab's 2 methods with dispersion agree on the sign, and span 0.12 eV, or 15% of r²SCAN+rVV10's value. RPBE, without dispersion, has the same sign as r²SCAN+rVV10.", "zero_point_term_to_add_eV": {"r²SCAN+rVV10": 0.08}}, {"quantity": "reaction energy", "definition": "The energy of the path's end less that of the reactants apart. It's negative where the step releases energy. The product is the minimum in which this path ends, and may not be the lowest.", "eV": {"r²SCAN+rVV10": -2.36, "rev-vdW-DF2": -2.09, "RPBE": -1.43}, "agreement": "The slab's 2 methods with dispersion agree on the sign, and span 0.27 eV, or 11% of r²SCAN+rVV10's value. RPBE, without dispersion, has the same sign as r²SCAN+rVV10.", "zero_point_term_to_add_eV": {"r²SCAN+rVV10": -0.04}}], "rate_constants": {"about": "log₁₀ of rates in s⁻¹ over one saddle at one site, by harmonic transition-state theory. Each takes its method's energies, and r²SCAN+rVV10's quantum vibrations of the atoms that the zero-point terms cover, with those under 50 cm⁻¹ raised to that. The spread is that of the methods with dispersion. It isn't the whole error, since tunnelling, other paths, anharmonic motion and the other atoms' entropy are left out. None is given where a barrier is too low for the theory, or from a molecule that the method binds by under 3kT. They haven't been checked against measurements, and aren't rates of growth or etching.", "tables": [{"of": "From the adsorbed complex over the saddle. The molecule can desorb instead, so this doesn't rank gases by how readily they react.", "rates": [{"celsius": 100, "log10_per_second": {"r²SCAN+rVV10": 9.6, "rev-vdW-DF2": 9.6, "RPBE": 7.3}, "spread_in_decades": 0.0}, {"celsius": 200, "log10_per_second": {"r²SCAN+rVV10": 10.1, "rev-vdW-DF2": 10.1, "RPBE": 8.3}, "spread_in_decades": 0.0}, {"celsius": 300, "log10_per_second": {"r²SCAN+rVV10": 10.5, "rev-vdW-DF2": 10.5, "RPBE": 9.0}, "spread_in_decades": 0.0}, {"celsius": 400, "log10_per_second": {"r²SCAN+rVV10": 10.7, "rev-vdW-DF2": 10.7, "RPBE": 9.4}, "spread_in_decades": 0.0}]}, {"of": "Backwards from the path's end over the saddle.", "rates": [{"celsius": 100, "log10_per_second": {"r²SCAN+rVV10": -12.0, "rev-vdW-DF2": -10.0, "RPBE": -8.6}, "spread_in_decades": 2.0}, {"celsius": 200, "log10_per_second": {"r²SCAN+rVV10": -6.6, "rev-vdW-DF2": -5.0, "RPBE": -3.9}, "spread_in_decades": 1.6}, {"celsius": 300, "log10_per_second": {"r²SCAN+rVV10": -3.0, "rev-vdW-DF2": -1.7, "RPBE": -0.8}, "spread_in_decades": 1.3}, {"celsius": 400, "log10_per_second": {"r²SCAN+rVV10": -0.5, "rev-vdW-DF2": 0.6, "RPBE": 1.3}, "spread_in_decades": 1.1}]}]}, "notes": ["A separate search over sites and conformers found no product of this equation alone that lies more than 0.05 eV below this path's."], "states": {"about": "All of these are r²SCAN+rVV10's, unless a key names another method. An atom's number is its place in the cell, and a bonded neighbour is any atom within about 1.3 times the sum of the covalent radii, which at a saddle can be a mere contact. Energies count from the surface before the step, with any arriving gas far away. An imaginary wavenumber is from DFT's curvature along a direction that the optimiser's model gave, so its size is a lower limit. Stiff vibrations are the harmonic ones above 1300 cm⁻¹, of the atoms around the reacting bonds alone. Where a molecule has no bound empty level, its LUMO is a state of its box. A d band's centre is taken from 10 eV below the Fermi level to 5 eV above. The dipole is the whole cell's, and is positive where its positive end is on top.", "in_order": [{"state": "the surface before the step", "is": "a minimum", "bonded_neighbours_Å": {"Mo52": "10 Mo at 2.65 to 3.14", "Mo64": "10 Mo at 2.65 to 3.15"}, "bader_charges_e": {"Mo52": -0.07, "Mo64": -0.07}, "work_function_eV": 4.74, "d_band_centres_from_the_fermi_level_eV": {"Mo52": -0.34, "Mo64": -0.34}, "dipole_e_Å": 0.08}, {"state": "the arriving gas", "is": "a molecule of H₂O", "lengths_Å": {"H66–O65": 0.96}, "stiff_vibrations_per_cm": [1642, 3811, 3913], "bonded_neighbours_Å": {"O65": "H66 0.96, H67 0.96", "H66": "O65 0.96"}, "bader_charges_e": {"O65": -1.13, "H66": 0.57}, "homo_lumo_gap_eV": {"r²SCAN+rVV10": 7.22}}, {"state": "the adsorbed complex", "is": "a minimum off the path, the lowest that was found with the gas whole, which may lie at another site", "energy_eV": -0.8, "lengths_Å": {"H66–O65": 0.97, "O65–Mo64": 2.29, "H67–Mo64": 2.75}, "stiff_vibrations_per_cm": [1574, 3659, 3763], "bonded_neighbours_Å": {"Mo64": "O65 2.29, 10 Mo at 2.73 to 3.16", "O65": "H67 0.97, H66 0.97, Mo64 2.29", "H66": "O65 0.97", "H67": "O65 0.97"}, "bader_charges_e": {"Mo64": 0.17, "O65": -1.21, "H66": 0.6, "H67": 0.6, "sum over the atoms from the gas": -0.01}, "work_function_eV": 4.23, "dipole_e_Å": 0.39}, {"state": "the path's start", "is": "a minimum", "energy_eV": -0.74, "lengths_Å": {"H66–O65": 0.97, "H66–Mo52": 2.95, "O65–Mo64": 2.42}, "other_bonds_since_the_reactants": "Mo52–O65 formed"}, {"state": "the saddle", "is": "a saddle", "energy_eV": -0.43, "lengths_Å": {"H66–O65": 1.19, "H66–Mo52": 2.16, "O65–Mo64": 2.27}, "imaginary_wavenumber_per_cm": 1191, "stiff_vibrations_per_cm": [1321, 3663], "bonded_neighbours_Å": {"Mo52": "H66 2.16, O65 2.33, 10 Mo at 2.66 to 3.20", "Mo64": "O65 2.27, 10 Mo at 2.66 to 3.18", "O65": "H67 0.97, H66 1.19, Mo64 2.27, Mo52 2.33", "H66": "O65 1.19, Mo52 2.16"}, "bader_charges_e": {"Mo52": 0.11, "Mo64": 0.16, "O65": -1.22, "H66": 0.22, "sum over the atoms from the gas": -0.4}, "work_function_eV": 4.34, "dipole_e_Å": 0.31}, {"state": "the path's end", "is": "a minimum", "energy_eV": -2.36, "lengths_Å": {"H66–O65": 2.78, "H66–Mo52": 2.06, "O65–Mo64": 2.23}, "stiff_vibrations_per_cm": [3777], "bonded_neighbours_Å": {"Mo52": "H66 2.06, O65 2.14, 10 Mo at 2.64 to 3.17", "Mo64": "O65 2.23, 10 Mo at 2.63 to 3.15", "O65": "H67 0.96, Mo52 2.14, Mo49 2.21, Mo64 2.23", "H66": "Mo51 1.91, Mo63 2.03, Mo52 2.06"}, "bader_charges_e": {"Mo52": 0.33, "Mo64": 0.16, "O65": -1.27, "H66": -0.49, "sum over the atoms from the gas": -1.15}, "work_function_eV": 4.34, "dipole_e_Å": 0.31, "other_bonds_since_the_reactants": "Mo49–O65, Mo51–H66, Mo52–O65 and Mo63–H66 formed"}]}, "structures": {"about": "Positions in Å of the reacting groups and the atoms that hold them, with the vacuum along +z. The slab is periodic in its plane, so two bonded atoms may be printed a cell apart. The minima and saddles are r²SCAN+rVV10's.", "the path's start": "Mo49 3.64 5.18 12.54; Mo51 5.44 -0.01 12.59; Mo52 4.55 2.53 12.63; Mo63 2.71 -0.05 12.54; Mo64 1.80 2.60 12.63; O65 3.19 2.57 14.61; H66 3.25 1.77 15.17; H67 3.13 3.36 15.17", "the saddle": "Mo49 3.64 5.17 12.56; Mo51 5.42 0.00 12.62; Mo52 4.57 2.55 12.60; Mo63 2.71 -0.06 12.56; Mo64 1.79 2.61 12.66; O65 3.15 2.14 14.41; H66 3.84 1.21 14.14; H67 3.30 2.60 15.25", "the path's end": "Mo49 3.60 5.14 12.64; Mo51 5.45 -0.01 12.60; Mo52 4.61 2.54 12.64; Mo63 2.70 0.00 12.59; Mo64 1.75 2.62 12.63; O65 3.26 3.46 14.03; H66 4.16 0.85 13.72; H67 3.33 3.43 14.99"}, "run_times": ["search for the step's paths with the learned potential PET-MAD and D3(BJ) (67 atoms): 1,032 s on 16 vCPUs (AMD EPYC).", "first guesses at the step's saddles with the learned potential PET-MAD and D3(BJ) (67 atoms): 202 s on 16 vCPUs (AMD EPYC).", "searches for saddles and their ends with a learned potential, and not DFT, 3 runs (67 atoms): 17 to 146 s each on one shared H100.", "turning groups about their bonds, with no energies: 2 s on 4 vCPUs (Intel Xeon).", "relaxations with a learned potential, and not DFT, 2 runs (67 atoms): 16 to 28 s each on one shared H100.", "checks of the proposed structures with the learned potential PET-MAD and D3(BJ), 2 runs (67 atoms): 17 to 37 s each on 8 vCPUs (AMD EPYC).", "r²SCAN+rVV10 relaxation in our DFT code, with the learned potential PET-MAD choosing the steps, 8 runs (64 to 67 atoms): 168 to 551 s each on 16 vCPUs (AMD EPYC, Intel Xeon).", "r²SCAN+rVV10 single point in our DFT code, with a search for lower electronic states, 11 runs (64 to 67 atoms): 438 to 1,545 s each on 16 vCPUs (AMD EPYC, Intel Xeon, Intel Xeon 6975P-C).", "r²SCAN+rVV10 relaxation of a molecule in our DFT code, with the learned potential PET-MAD choosing the steps (3 atoms): 12 s on 8 vCPUs (AMD EPYC).", "r²SCAN+rVV10 single point of a molecule in our DFT code, with a search for lower electronic states (3 atoms): 15 s on 8 vCPUs (AMD EPYC).", "r²SCAN+rVV10 search for saddles and their ends in our DFT code, with the learned potential PET-MAD choosing the steps (67 atoms): 9,548 s on 16 vCPUs (Intel Xeon).", "search for the lowest product with the learned potential PET-MAD and D3(BJ) (67 atoms): 152 s on 16 vCPUs (Intel Xeon).", "rev-vdW-DF2 single point of a molecule in our DFT code, with a search for lower electronic states (3 atoms): 11 s on 8 vCPUs (AMD EPYC).", "RPBE single point of a molecule in our DFT code, with a search for lower electronic states (3 atoms): 6 s on 8 vCPUs (AMD EPYC).", "rev-vdW-DF2 single point in our DFT code, with a search for lower electronic states (64 atoms): 310 s on 16 vCPUs (AMD EPYC).", "RPBE single point in our DFT code, with a search for lower electronic states (64 atoms): 218 s on 16 vCPUs (AMD EPYC).", "rev-vdW-DF2 single points on 3 structures in our DFT code, with a search for lower electronic states (67 atoms): 2,125 s on 16 vCPUs (Intel Xeon).", "RPBE single points on 3 structures in our DFT code, with a search for lower electronic states (67 atoms): 2,226 s on 16 vCPUs (Intel Xeon).", "r²SCAN+rVV10 force constants by finite differences in our DFT code, 4 runs (64 to 67 atoms): 386 to 930 s each on 16 vCPUs (AMD EPYC, Intel Xeon).", "r²SCAN+rVV10 force constants by finite differences in our DFT code (3 atoms): 35 s on 8 vCPUs (AMD EPYC)."]}